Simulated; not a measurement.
{"formula": "Hf3IrN", "space_group": "Cmcm", "property": "optical response and colour of a metal", "method": {"name": "r²SCAN", "program": "dft", "known_error": "In our tests on 21 metals, its reflectance near 633 nm missed the measured one by 4 percentage points in the median, but by 19 to 28 in copper, TiN and AuAl₂, and in an earlier test by 38 in VN."}, "notes": ["The spectrum is that of independent particles, without local fields or spin–orbit coupling. The free electrons' damping isn't calculated, but taken as 0.1 eV. The transitions between bands are smeared by 0.1 eV, and their lifetimes, which would smooth peaks and dips, are left out.", "A reflectance is a flat surface's at normal incidence, and the colour is that of its mirror reflection in daylight. They and ε are means over polarisations. The film is free-standing and has that mean ε, and the sunlight is AM1.5G. The sphere is far smaller than the wavelength, and a value for a range is a mean over photon energy.", "The lowest plasmon is taken as the first energy at which ε₁ rises through zero with an ε₂ under 2, or under 5 if that zero is sharp. The strongest peak of energy loss can lie far higher. Over 8 eV ε₁ often grazes zero, so the plasmon can be many eV wide, and another zero could have counted. Its energy hasn't been tested against measurement."], "structure": {"cell": {"a": 3.237, "b": 11.522, "c": 8.749}, "sites": [["Hf", "4c", 0, 0.0535, 0.25], ["Hf", "8f", 0, 0.3693, 0.0575], ["Ir", "4c", 0, 0.745, 0.25], ["N", "4a", 0, 0, 0]], "relaxed_in": "r²SCAN", "starting_structure": "a calculated one from the Alexandria database"}, "values": {"unscreened_plasma_energy_of_free_electrons_eV": 2.98, "least_unscreened_plasma_energy_over_polarisations_eV": 2.25, "polarisation_of_plasmon_and_onset": "along a", "lowest_plasmon_eV": 15.46, "interband_onset_eV": null, "reflectance_percent": {"450 nm": 43, "550 nm": 49, "633 nm": 52, "650 nm": 54}, "permittivity_at_633_nm": {"ε1": 0.3, "ε2": 18}, "interband_ε2": {"0.5 eV": 53, "0.75 eV": 38, "1 eV": 29, "1.25 eV": 24, "1.5 eV": 27, "2 eV": 17, "3 eV": 11, "5 eV": 10}, "colour_CIELAB": {"L*": 76, "a*": -2, "b*": 6, "C*": 7}, "sunlight_absorbed_by_an_opaque_piece_percent": 47, "daylight_through_a_10_nm_film_percent": 27, "width_of_hyperbolic_range_eV": 0.0, "absorption_of_a_small_sphere_in_water_um2_per_um3": {"400 to 700 nm": 16, "700 to 1350 nm": 4.6}, "mean_interband_ε2_from_800_to_2500_nm": 32}, "ground_state": {"method": "r²SCAN", "program": "dft", "energy_above_hull_meV_per_atom": 0, "magnetic_order": "none"}, "notes_on_the_results": {"notes": ["The free electrons' plasma energy is 2.98 eV (3.5 along a, 2.2 along b and 3.1 along c). The plasmon is given for light polarised along a, where the crystal conducts best. That polarisation's ε₁ first rises through zero at 0.36 eV, but with an ε₂ of 122 that is too damped to count as a plasmon. The lowest zero that is sharp, or has little loss, is the plasmon at 15.46 eV.", "Up to 8 eV, the mean ε₂ of the transitions between bands has a local peak of 54 at 0.5 eV. For light polarised along a, the ε₂ of the transitions between bands is already over 1 at 0.3 eV, the lowest energy that is looked at, so no onset is given. A clear window, in which it stays under 1 just above the plasmon, is looked for only where the plasmon lies under 5 eV.", "At 633 nm, by axis, ε is −1.5 + 17i along a, 3.2 + 20i along b and −0.85 + 17i along c.", "The absorption of a small sphere of it in water has no strong, clear peak between 0.5 and 5 eV, but rises to 38 μm² per μm³ by 5 eV. The sphere's plasmon needs ε₁ near −3.5 and a small ε₂.", "From 2.18 eV to 3.33 eV, ε₁ is negative for one polarisation and positive for another, and that is the widest of several such stretches. But to count as hyperbolic it has to be larger in size than ε₂ in both, and no such range is 0.05 eV wide. Within that stretch it comes nearest at 2.67 eV, where ε is −2.9 + 12i along a, 3.2 + 13i along b and 2.3 + 10i along c."]}, "run_times": {"this_property": ["r²SCAN single point with independent-particle optics (10 atoms, 432 k-points, 216-point k-mesh for the optics, 192 bands, k·p interpolation between the k-points): 2.8 min on 4 vCPUs (AMD EPYC)."]}}